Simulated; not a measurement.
{"formula": "LiSrWF8", "space_group": "I-4", "property": "Bader charges", "method": {"name": "r²SCAN+U (U = 3 eV on W), with Bader's analysis of the density", "program": "our DFT code", "known_error": "In our tests on over 100 crystals, our DFT code's and VASP's mean charges of an element differed by 0.01 e in the median, and by about 0.3 e at most, in perchlorates, where our DFT code's match a calculation with all the electrons."}, "notes": ["A Bader charge is not an oxidation state: in a salt it's usually smaller, and in an alloy it also counts how the atoms share the space.", "Our own script averages the atoms' charges, and gives any maximum of the density on a bond between two like atoms of a non-metal or metalloid to those atoms.", "The values leave out spin–orbit coupling.", "The remaining notes are on the crystal's structure and ground state.", "The gap in r²SCAN+U may be too narrow, but a U on Mo or W can also open a gap in a crystal that is really a metal.", "The magnetic orders were compared without spin–orbit coupling, which is strong on W, and can change which is lowest.", "r²SCAN+U can choose the wrong magnetic order, or give one to a crystal that really has none.", "A U can give moments to a compound with one d electron that really has none, as it does the metal SrVO₃, and VO₂, whose ions really pair."], "caution": "The crystal's structure or ground state is in some doubt; see the notes after the results.", "structure": {"cell": {"a": 5.095, "c": 11.152}, "sites": [["Li", "2a", 0, 0, 0], ["Sr", "2c", 0, 0.5, 0.25], ["W", "2b", 0, 0, 0.5], ["F", "8g", 0.1332, 0.1951, 0.6401], ["F", "8g", 0.1888, 0.7122, 0.0631]], "relaxed_in": "r²SCAN+U (U = 3 eV on W)", "starting_structure": "a calculated one, made by putting other elements into a structure from the Materials Project or the Crystallography Open Database and relaxing it with the learned potential PET-OMat"}, "values": {"mean_charges_e": {"Li": 0.92, "Sr": 1.75, "W": 3.2, "F": -0.73}, "mean_basin_volumes_Å3": {"Li": 3.2, "Sr": 16.7, "W": 8.9, "F": 14.3}}, "ground_state": {"method": "r²SCAN+U", "program": "our DFT code", "energy_above_hull_meV_per_atom": 11, "magnetic_order": "ferromagnetic", "kind_of_order_is_decided_in_this_method": false}, "notes_on_the_results": {"notes": ["The remaining notes are on the crystal's structure and ground state.", "The magnetic order is undecided, since the lowest states are too close to rank with confidence."]}, "run_times": {"this_property": ["Our DFT code, r²SCAN+U single point with Bader charges (11 atoms, 256 k-points, spin-polarised): 49 s on 4 vCPUs (AMD EPYC)."]}}